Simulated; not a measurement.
{"formula": "Na2Sc(CO3)(PO4)", "space_group": "P2_1/m", "property": "electric field gradients and quadrupole couplings", "method": {"name": "r²SCAN", "program": "dft", "known_error": "In our tests on 74 crystals, 83 quadrupole couplings of various elements lay typically 10% from the measured ones, and within 25% four times in five, though small ones can be far off."}, "notes": ["The gradients are for atoms at rest. Vzz is the tensor's principal value of largest size. A coupling is the size of eQVzz/h, for the isotope's tabulated quadrupole moment Q (Stone, IAEA, INDC(NDS)-0833, 2021). A site's number counts its element's sites in the structure's order.", "The remaining notes are on the crystal's structure and ground state.", "The gap in r²SCAN is typically 20 to 30% too narrow, by our tests."], "values": {"sites": {"Na": {"Vzz_1e21_V_per_m2": -1.01, "asymmetry": 0.58, "Vzz_axis": "towards a neighbouring O", "isotope": "23Na", "quadrupole_coupling_size_MHz": 2.55, "highest_NQR_line_MHz": 1.35}, "Sc": {"Vzz_1e21_V_per_m2": 1.7, "asymmetry": 0.6, "isotope": "45Sc", "quadrupole_coupling_size_MHz": 9.05, "highest_NQR_line_MHz": 1.87}, "C": {"Vzz_1e21_V_per_m2": 3.07, "asymmetry": 0.33}, "P": {"Vzz_1e21_V_per_m2": -1.28, "asymmetry": 0.27}, "O1": {"Vzz_1e21_V_per_m2": 11.4, "asymmetry": 0.66, "isotope": "17O", "quadrupole_coupling_size_MHz": 7.08, "highest_NQR_line_MHz": 1.98}, "O2": {"Vzz_1e21_V_per_m2": -13.0, "asymmetry": 0.72, "isotope": "17O", "quadrupole_coupling_size_MHz": 8.05, "highest_NQR_line_MHz": 2.23}, "O3": {"Vzz_1e21_V_per_m2": 8.42, "asymmetry": 0.22, "isotope": "17O", "quadrupole_coupling_size_MHz": 5.21, "highest_NQR_line_MHz": 1.55}, "O4": {"Vzz_1e21_V_per_m2": 11.6, "asymmetry": 0.52, "isotope": "17O", "quadrupole_coupling_size_MHz": 7.19, "highest_NQR_line_MHz": 2.06}, "O5": {"Vzz_1e21_V_per_m2": 8.49, "asymmetry": 0.27, "isotope": "17O", "quadrupole_coupling_size_MHz": 5.25, "highest_NQR_line_MHz": 1.55}, "O6": {"Vzz_1e21_V_per_m2": 8.66, "asymmetry": 0.16, "isotope": "17O", "quadrupole_coupling_size_MHz": 5.36, "highest_NQR_line_MHz": 1.6}}}, "structure": {"cell": {"a": 5.217, "b": 6.675, "c": 9.025, "beta": 90.19}, "sites": [["Na", "4f", 0.2407, 0.0033, 0.2798], ["Sc", "2e", 0.2108, 0.25, 0.8612], ["C", "2e", 0.2691, 0.25, 0.5795], ["P", "2e", 0.7095, 0.25, 0.0751], ["O", "2e", 0.0434, 0.25, 0.6402], ["O", "2e", 0.306, 0.25, 0.4432], ["O", "2e", 0.4123, 0.25, 0.0629], ["O", "2e", 0.4582, 0.25, 0.6762], ["O", "2e", 0.8207, 0.25, 0.916], ["O", "4f", 0.1998, 0.5617, 0.8435]], "relaxed_in": "r²SCAN", "starting_structure": "a calculated one from the Materials Project"}, "ground_state": {"method": "r²SCAN", "program": "dft", "energy_above_hull_meV_per_atom": 20, "magnetic_order": "none"}, "run_times": {"this_property": ["r²SCAN single point with electric field gradients (24 atoms, 120 k-points): 5 s on 16 vCPUs (AMD EPYC)."]}}